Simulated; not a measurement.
{"formula": "AgMn2InS4", "space_group": "I-42m", "property": "band gap", "method": {"name": "HSE06, without phonons or spin–orbit coupling", "program": "dft", "known_error": "In our tests on eight chalcogenides of divalent manganese, HSE06 missed the measured gap by 0.3 eV on average, and was about 1 eV too narrow in the one oxide."}, "notes": ["Excitations within a partly filled d shell can absorb light far below this gap.", "HSE06 with spin–orbit coupling isn't set up here for magnets.", "Spin–orbit coupling, which is left out, may change this gap.", "The remaining notes are on the crystal's structure and ground state.", "r²SCAN can choose the wrong magnetic order, or give one to a crystal that really has none."], "values": {"band_gap_eV": 2.64, "gap_type": "direct", "valence_top_at": "Γ", "conduction_bottom_at": "Γ", "least_direct_gap_eV": 2.64, "band_gap_with_spin_orbit_eV": null}, "structure": {"cell": {"a": 5.713, "c": 11.222}, "sites": [["Ag", "2a", 0, 0, 0], ["Mn", "4d", 0, 0.5, 0.25], ["In", "2b", 0, 0, 0.5], ["S", "8i", 0.2442, 0.2442, 0.367]], "relaxed_in": "r²SCAN", "starting_structure": "a calculated one from the Alexandria database"}, "ground_state": {"method": "r²SCAN", "program": "dft", "energy_above_hull_meV_per_atom": 3, "band_gap_eV": 1.87, "magnetic_order": "antiferromagnetic"}, "run_times": {"this_property": ["HSE06 single point with band energies (8 atoms, 75 k-points, bands at 4 k-points, spin-polarised): 53 s on 16 vCPUs (AMD EPYC)."]}}